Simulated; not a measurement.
{"formula": "Mn4GaC2P", "space_group": "P-6m2", "property": "magnetocrystalline anisotropy and orbital moments", "method": {"name": "r²SCAN with spin–orbit coupling, in the projected form, by second variation, summed by tetrahedra", "program": "dft", "known_error": "On 20 ferromagnetic metals in our tests, given their measured structures and orders, it had the measured easy direction for 16 and the anisotropy constant within a factor of two for 10, but another order can reverse its sign. r²SCAN has no unique form for spins that can tilt. On 60 random magnets with small cells, in the DFT code but with smearing, older PAW data and coarser k-meshes, the spin–orbit part in its multicollinear form, which we trust less, differed from the projected form's by a median of 21%, and had the other sign for 6. In the projected form, second variation came within 10% of self-consistent runs for 56 of the 58 of those that had both."}, "notes": ["The anisotropy is for 0 K, and includes the dipolar energy. We haven't tested the orbital moments against measurements.", "The remaining notes are on the crystal's structure and ground state.", "r²SCAN can give a metal moments that are too large, or that the real one lacks, and can choose the wrong order."], "values": {"anisotropy_constant_MJ_per_m3": -1.12, "anisotropy_energy_meV_per_magnetic_atom": -0.15, "easy_plane_at_right_angles_to": "c", "direction_is_clear_of_the_k_point_error": true, "orbital_moments_μB": {"spins along c": {"Mn1": 0.007, "Mn2": 0.006}, "spins along a": {"Mn1": 0.008, "Mn2": 0.01}}}, "structure": {"cell": {"a": 2.98, "c": 11.449}, "sites": [["Mn", "2g", 0, 0, 0.3598], ["Mn", "2h", "1/3", "2/3", 0.1791], ["Ga", "1a", 0, 0, 0], ["C", "2i", "2/3", "1/3", 0.2585], ["P", "1d", "1/3", "2/3", 0.5]], "relaxed_in": "r²SCAN", "starting_structure": "a calculated one from the Open Quantum Materials Database"}, "ground_state": {"method": "r²SCAN", "program": "dft", "energy_above_hull_meV_per_atom": 111, "magnetic_order": "antiferromagnetic"}, "notes_on_the_results": {"notes": ["In the calculated order, spins are opposed in all of the Mn1–Mn2 pairs at 2.69 Å and in none of the Mn1–Mn1 pairs at 2.98 Å. An element's sites are numbered as they come in the structure. The real crystal's pattern can be another.", "Spin–orbit coupling is added to the collinear state by second variation. In r²SCAN the spin moments within atomic spheres are Mn1 ±2.28, Mn2 ±2.02, C ±0.06, P ±0.06 μB.", "The spins lie in the plane at right angles to c. Along c they cost 0.154 meV per magnetic atom more, so K = −1.12 MJ/m³, to within about 0.02 from the k-points and how they are summed.", "In meV per magnetic atom, the energy along a less that along c is made of −0.067 from spin–orbit coupling in second variation with smearing, −0.004 from removing the smearing and −0.082 from the dipolar fields between the atoms (without a sample's shape). Half the change in each element's spin–orbit energy is Mn −0.073, Ga +0.006, C +0.000, P −0.001. That splits what two elements cause together equally between them, and would add up to the first part if second order were exact.", "Orbital moments are means over a site's atoms, projected on orthogonalised (Löwdin) atomic orbitals, in second variation, and positive where parallel to the atom's spin.", "The dipolar part is summed over the spin density of the run without spin–orbit coupling. It leaves out each atom's field on itself, taking an atom to be all the points that lie nearest to it. With touching spheres as the atoms, it would be −0.081 meV per magnetic atom, in place of −0.082.", "In its projected form, r²SCAN sees the spin density only along the direction that is being tested, so a tilt of the spins away from that direction has no exchange field.", "The finest k-mesh has 2,352 points. The directions' energies are summed on it by tetrahedra, which have no smearing but converge more slowly with the k-mesh. The density, the spin and orbital moments and the elements' shares have a Gaussian smearing of 0.1 eV. The PAW data and the cutoff, of 528 eV, are the defaults of the DFT code."]}, "run_times": {"this_property": ["r²SCAN single point (16 atoms, 294 k-points, spin-polarised): 50 s on 4 vCPUs (Intel Xeon).", "NumPy and SciPy, dipolar sum over the spin density: 12 s on 4 vCPUs (Intel Xeon).", "r²SCAN single point with force-theorem magnetic anisotropy, continued from the converged state, 2 runs (16 atoms, 294 k-points, spin-polarised): 4.5 min and 13 min (2,352-point k-mesh for the non-self-consistent bands) on 4 vCPUs (Intel Xeon).", "Together these used 73 vCPU-minutes."]}}